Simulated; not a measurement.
{"formula": "Rb2Al2Si3O10", "space_group": "Fdd2", "property": "vacancy", "of": {"defect": "Al vacancy", "charge": 0}, "method": {"name": "r²SCAN supercell, relaxed in a fixed cell", "program": "dft", "known_error": "In 25 pure metals the vacancy's energy was 0.3 eV from the measured one on average and up to 1.1 eV off, and five vacancies other than O's in compounds with a gap were 0.2 to 1.1 eV too low; no alloy or metallic compound was checked, and of magnetic compounds only two oxides, whose O vacancies were 0.3 and 0.9 eV too high."}, "notes": ["Only the neutral defect was calculated, though in a crystal with a gap a charged one may cost less.", "The remaining notes are on the crystal's structure and ground state.", "The gap in r²SCAN is typically 20 to 30% too narrow, by our tests."], "structure": {"cell": {"a": 17.266, "b": 18.605, "c": 6.522}, "sites": [["Rb", "16b", 0.0464, 0.187, 0], ["Al", "16b", 0.04, 0.0933, 0.4887], ["Si", "8a", 0, 0, 0.8714], ["Si", "16b", 0.1022, 0.4668, 0.7471], ["O", "16b", 0.0452, 0.0595, 0.7384], ["O", "16b", 0.0548, 0.4175, 0.9058], ["O", "16b", 0.0599, 0.1861, 0.4813], ["O", "16b", 0.0633, 0.459, 0.5171], ["O", "16b", 0.1033, 0.0501, 0.317]], "relaxed_in": "r²SCAN", "starting_structure": "a calculated one from the Materials Project"}, "values": {"formation_energy_with_its_atom_put_in_its_element_eV": null, "element_as": null, "change_of_net_moment_muB": null}, "ground_state": {"method": "r²SCAN", "program": "dft", "energy_above_hull_meV_per_atom": 14, "magnetic_order": "none"}, "notes_on_the_results": {"notes": ["Its energy isn't settled. Of the 67 atoms over 5.2 Å away, it moves 3 by more than the 0.5 Å that is allowed. The largest such move is O's 0.80 Å, so the supercell may be too small for it, or the crystal unstable. The crystal itself has a lower form, into which the defect lets it relax. With the atom put back, the supercell of 102 atoms relaxes to 4 meV per atom under the crystal, or 0.42 eV in all. There O has moved furthest, by 0.83 Å, and to within 0.1 Å the space group is C2. In a supercell of 102 atoms that repeats every 12.7 Å, the calculation gave 13.54 eV for the vacancy, against fcc Al (space group Fm-3m). The vacancy is set against the supercell relaxed without it, which lies 0.42 eV under the undistorted crystal. The cell's net moment changed by 1.00 μB. A lone vacancy's energy in this crystal may be very different, so nothing here counts as a value. A learned potential (PET-OMat) gave DFT its first guess. Eight further starting structures for DFT had a new bond between two of the vacancy's anions, or one anion moved into the empty site. One of the first kind gave the lowest form. Its lead over the other forms may include the crystal's own gain."]}, "run_times": {"this_property": ["The learned potential PET-OMat, relaxations of a supercell with a vacancy (101 atoms, 1 defect position): 4.9 min on 16 vCPUs (AMD EPYC).", "r²SCAN relaxation in a fixed cell, 23 runs (4 k-points): from 41 s (101 atoms, 8 steps) to 2.6 min (101 atoms, 25 steps) on 16 vCPUs, summing to 32 min.", "r²SCAN single point, 27 runs: from 15 s (34 atoms, 48 k-points) to 2.4 min (101 atoms, 16 k-points, spin-polarised) on 16 vCPUs (AMD EPYC), summing to 23 min.", "r²SCAN single point (34 atoms, 12 k-points): 12 s on 4 vCPUs (AMD EPYC).", "Together these used 16 vCPU-hours.", "Its runs, timed or not, include those on the perfect crystal, but not any shared ones behind its element's energy."]}}